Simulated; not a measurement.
{"material": "P4₂/mnm MoO₂(100) on I4/mcm W₅Si₃(101)", "family": "joints between two conductors", "design": {"substrate": "W5Si3", "film": "MoO2 P4_2/mnm", "fit": 1}, "method": "One abrupt interface between two stoichiometric slabs in vacuum, at 0 K, with the film strained to the substrate. Indices are on the axes of each space group's standard setting. Each crystal was relaxed beforehand in r²SCAN+rVV10 in VASP. The learned potential PET-MAD ranked its faces and endings, and with D3 chose the arrangement, and but for magnetic metals and some other magnets set the film's thinning and inner displacements and each slab's far face, which DFT holds as they are. r²SCAN+rVV10 in our DFT code (PAW, 480 eV, dipole correction) relaxed up to 6 Å on each side of the interface, and the same atoms of each slab alone, for up to three pairs of endings. The values are those of the pair with the highest work of separation less the cost of its two cuts, which is the potential's less what the bare slabs gain in DFT.", "check_against_measurements": {"summary": "The works were compared with published values for 30 pairs. The 6 pairs of solid elements, whose values rest on estimated surface energies, were 0.27 J/m² off (root mean square), but the 24 of a metal on a carbide, nitride or boride, mostly measured as liquid drops and then raised by 28% (the median by which the solid metals' calculated surface energies exceed their liquids' measured surface tensions), were 1.3 J/m² too high on average, and their differences hardly beat predicting none (1.15 against 1.26 J/m²). The work functions of 41 faces, nearly all of elements, were 0.31 eV off, and 0.11 eV too low on average. Works between other compounds, and the distance, are unchecked. About a fifth of the library was added after this comparison: most of its magnets, ordered alloys and semimetals, every crystal of over 24 atoms, and those with Pr, Nd or a noble gas.", "properties": {"work of separation": {"bar": "missed, with an error in a change of 1.18 J/m², against a bar of 0.45 and 1.44 for predicting no change", "least_change_taken_as_resolved": "1.45 J/m²"}, "contact potential": {"bar": "missed, with an error in a change of 0.41 eV, against a bar of 0.30 and 0.82 for predicting no change", "least_change_taken_as_resolved": "0.45 eV"}}}, "warnings": ["MoO₂ is taken to have no magnetic order, and so has no spin here, whether or not r²SCAN would give it a moment.", "Nothing tests how far the two crystals would react in time, or whether this interface could be grown. Other faces, endings or oxygen contents can give very different values."], "substrate": {"formula": "W5Si3", "space_group": "I4/mcm", "lattice_lengths_A": [9.595, 9.595, 4.925], "face": "(101)", "cells_in_the_ending": 1, "outer_planes_before_relaxing": "W, WSi at 0.5 Å, W₂Si at 0.8 Å, Si at 1.1 Å", "on_the_relaxed_bare_face": "each element's outermost atom lies at a depth of 0.0 Å for W and 0.1 Å for Si", "bare_work_function_eV": 4.78}, "film": {"formula": "MoO2", "space_group": "P4_2/mnm", "lattice_lengths_A": [4.912, 4.912, 2.706], "face": "(100)", "cells_in_the_ending": 1, "outer_planes_before_relaxing": "O, Mo at 1.1 Å, O at 2.1 Å, O at 2.5 Å", "on_the_relaxed_bare_face": "each element's outermost atom lies at a depth of 0.0 Å for O and 1.3 Å for Mo", "note": "The lattice lengths are the unstrained crystal's, and the bare levels the strained film's.", "bare_work_function_eV": 6.24}, "fit": "4 cells of MoO₂(100) on 1 of W₅Si₃(101), with [01-2] along [1-1-1], in 51.7 Å² and 108 atoms; the film is strained by −0.3% and −2.3% in the plane and +1.5% along its normal", "values": {"work_of_separation_J_per_m2": 2.66, "shortest_distance_across_A": 1.76, "contact_potential_eV": 1.46}, "standard_errors": {"work_of_separation_J_per_m2": 0.11, "contact_potential_eV": 0.18, "shortest_distance_across_A": 0.02}, "definitions": {"work_of_separation_J_per_m2": "The energy to part the interface into two relaxed slabs, with the film still strained.", "shortest_distance_across_A": "The shortest distance between an atom of the substrate and one of the film.", "contact_potential_eV": "The film's work function less the substrate's, on the bare faces that join.", "standard_errors": "Rough allowances for tied endings, a field in a slab, charge in r²SCAN's bands or a semimetal's gap on the k-mesh. They aren't statistical, and leave out the method's own error."}, "search": ["the learned potential PET-MAD, with D3's dispersion, relaxed 48 placings of 3 pairs of endings, and has a work of separation of 2.41 J/m² for this one", "W₅Si₃ ends, before relaxing and in one cell of its face, in W, WSi at 0.5 Å, W₂Si at 0.8 Å, Si at 1.1 Å", "MoO₂ ends, before relaxing and in one cell of its face, in O, Mo at 1.1 Å, O at 2.1 Å, O at 2.5 Å"], "other_endings": ["in the same DFT with W₅Si₃ ending in W, W at 0.7 Å, WSi at 1.2 Å, W₂Si at 1.5 Å, which ranks 0.04 J/m² behind: contact potential +1.82 eV and work of separation 2.89 J/m², with a bare work function of 4.42 eV for W₅Si₃ and O–Si nearest across (its joined cell's furthest atom, of O, moved 0.64 Å)", "in the same DFT with W₅Si₃ ending in WSi, W₂Si at 0.4 Å, Si at 0.7 Å, W at 1.1 Å, which ranks 0.48 J/m² behind: contact potential +1.56 eV and work of separation 2.43 J/m², with a bare work function of 4.67 eV for W₅Si₃ and O–Si nearest across (its joined cell's furthest atom, of O, moved 0.79 Å)", "another pair of endings ties with the first, in this ranking or in the potential's alone, so its values could have come first"], "bonding": "shortest distance across 1.76 Å (O–Si, the film's atom first); contacts within 1.17 times their covalent radii and 0.7 Å of both atoms' shortest: O–Si 1.9 per nm² at 1.76 Å, O–W 9.7 per nm² at 2.01–2.29 Å, Mo–W 3.9 per nm² at 2.71–2.77 Å, Mo–Si 1.9 per nm² at 2.87 Å", "structure": {"cell_A": [[7.218, 0.0, 0.0], [0.84, 7.169, 0.0], [0.0, 0.0, 38.4]], "symbols": "W Si W W Si W Si W W Si W W Si W Si W W Si W W Si W Si W W Si W W Si W Si W W Si W W Si W Si W W Si W W Si W Si W O Mo O O Mo O O Mo O O Mo O O Mo O O Mo O O Mo O O Mo O O Mo O O Mo O O Mo O O Mo O O Mo O O Mo O O Mo O O Mo O O Mo O O Mo O O Mo O O Mo O", "substrate_atoms": 48, "positions_from_the_learned_potential_A": [[6.86, 3.23, 6.64], [3.03, 0.55, 6.83], [5.95, 6.19, 7.14], [0.5, 0.77, 6.98], [4.47, 4.11, 6.81], [2.23, 2.97, 7.41], [1.09, 5.26, 7.16], [5.06, 1.73, 7.83], [3.24, 5.76, 8.41], [7.35, 2.3, 9.01], [6.1, 4.46, 9.1], [7.82, 6.93, 9.16], [3.8, 3.39, 9.27], [2.41, 1.17, 9.41], [5.23, 6.82, 9.61], [1.45, 4.17, 10.02], [5.27, 1.8, 10.65], [2.33, 6.33, 11.02], [4.31, 4.81, 11.3], [6.99, 6.2, 11.4], [2.95, 2.63, 11.44], [0.61, 1.52, 11.53], [6.55, 3.67, 11.78], [3.46, 0.21, 12.18], [1.58, 4.27, 12.84], [5.71, 0.81, 13.25], [4.44, 2.97, 13.48], [6.13, 5.45, 13.6], [2.1, 1.87, 13.6], [1.58, 6.85, 13.72], [3.57, 5.34, 13.97], [6.99, 2.68, 14.38], [3.61, 0.34, 15.01], [0.63, 4.85, 15.44], [2.67, 3.35, 15.62], [5.29, 4.7, 15.79], [1.27, 1.12, 15.78], [6.15, 0.06, 15.89], [4.86, 2.19, 16.19], [2.63, 5.92, 16.5], [7.2, 2.73, 17.15], [4.83, 6.53, 17.55], [2.72, 1.61, 17.86], [4.54, 3.92, 18.12], [0.62, 0.24, 18.27], [7.03, 5.38, 18.02], [2.0, 4.02, 18.14], [5.47, 1.19, 18.55], [2.36, 2.4, 31.76], [3.48, 3.17, 30.42], [7.27, 5.0, 29.54], [2.61, 4.15, 29.11], [0.9, 4.05, 27.96], [1.19, 5.75, 26.94], [1.78, 3.05, 26.59], [3.49, 3.16, 25.49], [7.26, 5.02, 24.52], [2.65, 4.12, 24.07], [0.96, 4.16, 23.04], [1.06, 5.89, 22.11], [1.7, 3.14, 21.54], [3.38, 3.08, 20.42], [7.49, 4.76, 19.89], [0.35, 0.61, 31.76], [1.47, 1.38, 30.42], [5.25, 3.2, 29.54], [0.59, 2.36, 29.11], [6.1, 2.25, 27.96], [6.39, 3.95, 26.94], [6.99, 1.26, 26.59], [1.48, 1.37, 25.49], [5.23, 3.22, 24.48], [0.57, 2.37, 24.0], [6.0, 2.19, 22.98], [6.36, 3.97, 22.09], [6.99, 1.3, 21.45], [1.6, 1.41, 20.6], [5.34, 2.95, 19.72], [6.39, 5.99, 31.76], [7.51, 6.76, 30.42], [3.24, 1.41, 29.54], [5.8, 0.57, 29.11], [4.09, 0.46, 27.96], [4.38, 2.16, 26.94], [5.81, 6.63, 26.59], [7.52, 6.75, 25.49], [3.22, 1.44, 24.5], [5.84, 0.52, 24.06], [4.15, 0.57, 23.04], [4.29, 2.25, 22.01], [5.67, 6.67, 21.52], [7.35, 6.66, 20.47], [3.52, 1.17, 19.69], [4.37, 4.2, 31.76], [5.5, 4.96, 30.42], [2.07, 6.79, 29.54], [4.62, 5.95, 29.11], [2.92, 5.84, 27.96], [2.36, 0.37, 26.94], [3.8, 4.84, 26.59], [5.51, 4.96, 25.49], [2.04, 6.81, 24.49], [4.61, 5.95, 24.0], [2.82, 5.76, 22.97], [2.36, 0.41, 22.08], [3.73, 4.83, 21.45], [5.59, 4.93, 20.55], [2.06, 6.76, 19.82]], "relaxed_positions_A": [[6.86, 3.23, 6.64], [3.03, 0.55, 6.83], [5.95, 6.19, 7.14], [0.5, 0.77, 6.98], [4.47, 4.11, 6.81], [2.23, 2.97, 7.41], [1.09, 5.26, 7.16], [5.06, 1.73, 7.83], [3.24, 5.76, 8.41], [7.35, 2.3, 9.01], [6.1, 4.46, 9.1], [7.82, 6.93, 9.16], [3.8, 3.39, 9.27], [2.41, 1.17, 9.41], [5.23, 6.82, 9.61], [1.45, 4.17, 10.02], [5.27, 1.8, 10.65], [2.33, 6.33, 11.02], [4.31, 4.81, 11.3], [6.99, 6.2, 11.4], [2.95, 2.63, 11.44], [0.61, 1.52, 11.53], [6.55, 3.67, 11.78], [3.46, 0.21, 12.18], [1.58, 4.27, 12.84], [5.71, 0.81, 13.25], [4.45, 2.97, 13.48], [6.13, 5.46, 13.63], [2.11, 1.87, 13.61], [1.61, 6.84, 13.7], [3.57, 5.33, 13.98], [7.0, 2.68, 14.34], [3.61, 0.34, 15.04], [0.61, 4.84, 15.49], [2.64, 3.35, 15.63], [5.26, 4.68, 15.83], [1.26, 1.14, 15.81], [6.17, 0.09, 15.89], [4.84, 2.2, 16.24], [2.63, 5.96, 16.52], [7.19, 2.73, 17.2], [4.86, 6.55, 17.54], [2.73, 1.59, 17.91], [4.48, 3.96, 18.2], [0.62, 0.24, 18.31], [6.99, 5.39, 18.05], [1.96, 4.02, 18.17], [5.48, 1.21, 18.58], [2.36, 2.4, 31.78], [3.48, 3.17, 30.44], [7.26, 5.0, 29.56], [2.6, 4.15, 29.13], [0.9, 4.04, 27.98], [1.18, 5.74, 26.96], [1.78, 3.05, 26.61], [3.49, 3.16, 25.51], [7.26, 5.02, 24.54], [2.65, 4.11, 24.09], [0.95, 4.17, 23.05], [1.04, 5.91, 22.16], [1.68, 3.15, 21.56], [3.35, 3.05, 20.49], [7.5, 4.79, 19.9], [0.34, 0.61, 31.78], [1.46, 1.38, 30.44], [5.25, 3.2, 29.56], [0.59, 2.36, 29.13], [6.1, 2.25, 27.98], [6.39, 3.95, 26.96], [6.98, 1.26, 26.61], [1.47, 1.37, 25.51], [5.22, 3.21, 24.51], [0.57, 2.38, 24.04], [6.0, 2.18, 22.99], [6.35, 3.96, 22.12], [6.97, 1.29, 21.53], [1.59, 1.41, 20.61], [5.32, 2.95, 19.77], [6.38, 5.99, 31.78], [7.51, 6.76, 30.44], [3.24, 1.41, 29.56], [5.79, 0.57, 29.13], [4.09, 0.46, 27.98], [4.37, 2.16, 26.96], [5.81, 6.63, 26.61], [7.52, 6.75, 25.51], [3.23, 1.44, 24.53], [5.83, 0.52, 24.1], [4.13, 0.58, 23.06], [4.26, 2.27, 22.06], [5.65, 6.67, 21.54], [7.32, 6.67, 20.52], [3.5, 1.14, 19.73], [4.37, 4.19, 31.78], [5.49, 4.96, 30.44], [2.06, 6.79, 29.56], [4.62, 5.95, 29.13], [2.91, 5.84, 27.98], [2.36, 0.37, 26.96], [3.79, 4.84, 26.61], [5.5, 4.95, 25.51], [2.04, 6.8, 24.52], [4.6, 5.96, 24.03], [2.81, 5.76, 22.99], [2.35, 0.42, 22.11], [3.71, 4.83, 21.5], [5.58, 4.93, 20.57], [2.03, 6.76, 19.84]], "largest_force_eV_per_A": 0.071}, "run_times": ["structure search with the learned potential PET-MAD and D3 (108 atoms): 344 s on 16 vCPUs (AMD EPYC).", "r²SCAN+rVV10 relaxation of a slab in our DFT code, 7 runs (48 to 108 atoms): 75 to 487 s each on 16 vCPUs (AMD EPYC, Intel Xeon).", "r²SCAN+rVV10 single point of a slab in our DFT code, 7 runs (48 to 108 atoms): 52 to 349 s each on 16 vCPUs (AMD EPYC, Intel Xeon)."]}